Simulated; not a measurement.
{"title": "I* + H* → HI(g), at neighbouring atoms of two dimers in one row (Ge–I and Sn–H) on otherwise H-covered Ge(001)-2×1", "sort": "recombinative desorption", "process": "epitaxy on Ge from the vapour, or its doping, pretreatment or contamination", "equation": "I* + H* → HI(g)", "surface": "H-covered Ge(001)-2×1: rows of dimers, eight to a cell. Each dangling bond bears H, except at the reacting site. The site is neighbouring atoms of two dimers in one row (Ge and Sn), of which the first bears I and the second H. In the equation, * marks a group on the surface.", "series": [{"series": "recombinative desorption, as the reaction changes (crystal: Ge; face: (001)-2×1; cover of the other sites: H; site: neighbouring atoms of two dimers in one row; site's atoms: Ge and Sn)", "what_changes": "the reaction", "here": "I* + H* → HI(g), at neighbouring atoms of two dimers in one row (Ge–I and Sn–H)"}, {"series": "recombinative desorption, as the site's atoms change (reaction: I* + H* → HI(g); crystal: Ge; face: (001)-2×1; cover of the other sites: H; site: neighbouring atoms of two dimers in one row)", "what_changes": "the site's atoms", "here": "at neighbouring atoms of two dimers in one row (Ge–I and Sn–H)"}, {"series": "recombinative desorption, as the site changes (reaction: I* + H* → HI(g); crystal: Ge; face: (001)-2×1; cover of the other sites: H; site's atoms: Ge and Sn)", "what_changes": "the site", "here": "at neighbouring atoms of two dimers in one row (Ge–I and Sn–H)"}, {"series": "recombinative desorption, as the cover of the other sites changes (reaction: I* + H* → HI(g); crystal: Ge; face: (001)-2×1; at neighbouring atoms of two dimers in one row (Ge–I and Sn–H))", "what_changes": "the cover of the other sites", "here": "H"}], "method": {"slab": "The slab has 7 atomic layers, and was built at the bulk's r²SCAN+rVV10 lattice constants. Its lowest two layers are held, as is the underside's ending of H. The top's reconstruction and cover were chosen, and weren't tested against others. For this record DFT relaxed all but the 64 held atoms of the slab's 160 (SnGe₁₁₁H₄₇I), in a periodic cell of 16.00 by 16.00 Å at 90° (2.56 nm²) that is 25 Å high.", "dft": "Plane-wave PAW DFT in our DFT code, with a cutoff of 510 eV (around which the plane waves fade out), the single k-point (0.25, 0.25), Gaussian smearing of 0.02 eV and a dipole correction. Each gas is one molecule in a box, at the same cutoff. Structures were converged on r²SCAN+rVV10's own forces, to 0.03 eV/Å unless a doubt says otherwise, by our optimiser, in which a learned potential only chooses the next point. Each energy is then a single point with a search for lower electronic states, magnetic ones included. The values in HSE06-D3(BJ), rev-vdW-DF2 and RPBE are such single points on r²SCAN+rVV10's structures, and not those methods' own minima or saddles. RPBE has no dispersion term, so can put a state that dispersion binds, as it does a large adsorbed molecule, far too high.", "search": "Paths were searched with the potential PET-MAD (PET-MAD-S 1.6, learned from r²SCAN without spin), with D3(BJ) added. From 1 choice of reacting atoms it relaxed 95 poses with the bonds half made, tried to climb from 1 of them to saddles, and drove the bonds from 10 other starts, and found 11 paths, repeats included. 2 of the lowest paths were then tried in DFT. The record gives one that runs downhill from the gas if there is one, and otherwise the lowest, preferring those without side reactions. A lower path, or another reaction altogether, may exist.", "clusters": "A value “on a cluster” is the slab's in HSE06-D3(BJ), plus the named method's less HSE06-D3(BJ)'s on H15Ge8ISn, which is cut from each structure around the reacting atoms, with H on its 12 cut bonds. A gas is its own cluster. Those runs are our DFT code's, all-electron and scalar-relativistic, with the functionals in x2c-TZVPPall with added diffuse functions, and with no counterpoise correction. Whatever the cluster leaves out, such as most of a molecule's binding by dispersion, stays the hybrid's. As a test of the cut, the change from r²SCAN+rVV10 to HSE06-D3(BJ) in the reaction energy differs by 0.04 eV between cluster and slab, or 2% of that value.", "zero_point_terms": "They are harmonic, from the vibrations of 11 atoms at and around the reacting bonds, with all the others held. Each is for r²SCAN+rVV10's own states, and needn't suit a method whose value is between others."}, "known_errors": ["This sort of step missed our check against measurements. Against 6 measured barriers to the desorption of H₂ from Si, Ge and diamond, and of HCl and HBr from Ge, with zero-point terms added and the lowest of our mechanisms for each, r²SCAN+rVV10 was off by 0.33 eV on average (15% of their mean size), and too high in 4. On the same structures the error was 0.34 eV (15%) in HSE06-D3(BJ), 0.43 eV (19%) in rev-vdW-DF2, 0.49 eV (21%) in RPBE. Of 8 differences over 0.3 eV between those cases, r²SCAN+rVV10 had the right sign in 8, and was off by 0.63 eV (39%) on average. Most of the references rest on desorption peaks with an assumed prefactor, and are uncertain by about 15%. The largest misses, on diamond, are each for one mechanism. ", "In 94 random steps of this kind, a second search with two to four times the tries found a path more than 0.1 eV lower, or one with no barrier, in 6, where barriers averaged 1.0 eV. Six slower ones hadn't ended, and neither search can find a mechanism that wasn't among its routes.", "On our structures, mostly of non-metals, VASP's single points repeated 133 of r²SCAN+rVV10's barriers to 0.008 eV on average (1% of their mean size), and 159 reaction energies to 0.012 eV (1%). A finer k-mesh moved such values by under 0.01 eV on average (under 1%), and by 0.17 eV at most.", "Energies are electronic ones, extrapolated to no smearing, with no zero-point, thermal or entropy terms and no spin–orbit coupling. They hold for this slab and coverage, and the slab's size wasn't varied for this case."], "reacting_bonds": {"site_and_mechanism": "the two groups join and leave", "bonds_to_form": ["I159–H160"], "bonds_to_break": ["Sn15–H160"], "bonds_free_to_break_or_stay": ["Ge11–I159"]}, "outcome": "No saddle was found. The atoms were dragged into the product's bonding, and fell out of it when they were let go. So as far as it was followed, the step needs only the rise to the products apart. The rest of the way to the gas wasn't calculated.", "values": [{"quantity": "rise with no saddle", "definition": "The energy of the products apart less that of the surface before the step. r²SCAN+rVV10 found no saddle on the way. The other methods didn't test for one.", "eV": {"r²SCAN+rVV10": 2.26, "HSE06-D3(BJ)": 2.37, "rev-vdW-DF2": 1.82, "RPBE": 1.47, "ωB97M-V on a cluster": 2.42}, "agreement": "The slab's 3 methods with dispersion span 0.55 eV, or 24% of r²SCAN+rVV10's value.", "zero_point_term_to_add_eV": {"r²SCAN+rVV10": -0.06}}, {"quantity": "reaction energy", "definition": "The energy of the products apart less that of the surface before the step. It's negative where the step releases energy. The surface after is the lowest of 3 relaxed forms.", "eV": {"r²SCAN+rVV10": 2.26, "HSE06-D3(BJ)": 2.37, "rev-vdW-DF2": 1.82, "RPBE": 1.47, "ωB97M-V on a cluster": 2.42}, "agreement": "The slab's 3 methods with dispersion agree on the sign, and span 0.55 eV, or 24% of r²SCAN+rVV10's value. RPBE, without dispersion, has the same sign as r²SCAN+rVV10.", "zero_point_term_to_add_eV": {"r²SCAN+rVV10": -0.06}}], "states": {"about": "All of these are r²SCAN+rVV10's, unless a key names another method. An atom's number is its place in the cell, and a bonded neighbour is any atom within about 1.3 times the sum of the covalent radii, which at a saddle can be a mere contact. Energies count from the surface before the step, with any arriving gas far away. Stiff vibrations are the harmonic ones above 1300 cm⁻¹, of the atoms around the reacting bonds alone. Bader's charges are left out where their basins were doubtful, and on a slab with covalent bonds between like atoms, where their signs can mislead. Löwdin's are on another scale, and are too positive by the electrons that their orbitals miss, as their mean shows. A slab's gap and edges are those of the whole thin slab at its k-points, surface states and underside included, so they aren't the material's own. Those points omit Γ, so they can overstate even the slab's gap, and serve only to compare states. Where a molecule has no bound empty level, its LUMO is a state of its box. The dipole is the whole cell's, and is positive where its positive end is on top.", "in_order": [{"state": "the surface before the step", "is": "a minimum", "energy_eV": 0.0, "lengths_Å": {"I159–H160": 4.09, "Sn15–H160": 1.72, "Ge11–I159": 2.56}, "stiff_vibrations_per_cm": [1868, 2054, 2061], "bonded_neighbours_Å": {"Ge11": "Ge23 2.43, Ge27 2.44, Ge12 2.51, I159 2.56", "Sn15": "H160 1.72, Ge27 2.61, Ge31 2.62, Ge16 2.67", "I159": "Ge11 2.56", "H160": "Sn15 1.72"}, "loewdin_charges_e": {"Ge11": 0.13, "Sn15": 0.35, "I159": -0.14, "H160": -0.06, "mean of all atoms": 0.03}, "gap_eV": {"r²SCAN+rVV10": 1.77, "HSE06-D3(BJ)": 2.17}, "band_edges_from_the_vacuum_eV": {"r²SCAN+rVV10": {"highest_filled": -5.24, "lowest_empty": -3.47}, "HSE06-D3(BJ)": {"highest_filled": -5.42, "lowest_empty": -3.26}}, "dipole_e_Å": 0.0}, {"state": "the path's start", "is": "a minimum", "energy_eV": 0.0, "lengths_Å": {"I159–H160": 4.09, "Sn15–H160": 1.72, "Ge11–I159": 2.56}}, {"state": "the path's end", "is": "no minimum, but the point to which the atoms were dragged", "energy_eV": 2.02, "lengths_Å": {"I159–H160": 1.62, "Sn15–H160": 3.49, "Ge11–I159": 4.24}}, {"state": "the surface after the step", "is": "a minimum", "stiff_vibrations_per_cm": [2020, 2049], "bonded_neighbours_Å": {"Ge11": "Ge27 2.40, Ge23 2.41, Ge12 2.51", "Sn15": "Ge31 2.71, Ge27 2.71, Ge16 2.77"}, "loewdin_charges_e": {"Ge11": 0.2, "Sn15": 0.08, "mean of all atoms": 0.03}, "gap_eV": {"r²SCAN+rVV10": 0.89, "HSE06-D3(BJ)": 1.24}, "band_edges_from_the_vacuum_eV": {"r²SCAN+rVV10": {"highest_filled": -5.06, "lowest_empty": -4.18}, "HSE06-D3(BJ)": {"highest_filled": -5.2, "lowest_empty": -3.97}}, "dipole_e_Å": 0.15}, {"state": "the leaving gas", "is": "a molecule of HI", "lengths_Å": {"I159–H160": 1.61}, "stiff_vibrations_per_cm": [2320], "bonded_neighbours_Å": {"I159": "H160 1.61", "H160": "I159 1.61"}, "loewdin_charges_e": {"I159": -0.04, "H160": 0.11, "mean of all atoms": 0.04}, "homo_lumo_gap_eV": {"r²SCAN+rVV10": 5.62, "HSE06-D3(BJ)": 6.2}}]}, "structures": {"about": "Positions in Å of the reacting groups and the atoms that hold them, with the vacuum along +z. The slab is periodic in its plane, so two bonded atoms may be printed a cell apart. The minima and saddles are r²SCAN+rVV10's.", "the path's start": "Ge11 8.76 7.95 15.26; Ge12 11.27 7.99 15.33; Sn15 8.73 12.00 15.56; Ge16 11.39 12.00 15.40; Ge23 8.11 5.95 14.04; Ge27 8.08 9.96 14.06; Ge31 8.09 14.06 14.08; I159 7.81 7.96 17.64; H160 8.11 12.01 17.16", "the surface after the step": "Ge11 8.85 8.05 14.88; Ge12 11.32 8.02 15.27; Sn15 8.59 12.04 16.04; Ge16 11.30 12.03 15.46; Ge23 8.08 5.93 14.03; Ge27 8.06 10.19 14.13; Ge31 8.12 13.93 14.15"}, "run_times": ["relaxations with the learned potential PET-MAD and D3(BJ) (160 atoms): 61 s on 8 vCPUs (Intel Xeon).", "search for the step's paths with the learned potential PET-MAD and D3(BJ) (160 atoms): 1,654 s on 16 vCPUs (AMD EPYC).", "r²SCAN+rVV10 relaxation in our DFT code, with the learned potential PET-MAD choosing the steps, 7 runs (158 to 160 atoms): 85 to 1,274 s each on 16 vCPUs (AMD EPYC, Intel Xeon).", "r²SCAN+rVV10 single point in our DFT code, with a search for lower electronic states, 8 runs (158 to 160 atoms): 328 to 1,527 s each on 16 vCPUs (AMD EPYC, AMD EPYC 9755, Intel Xeon).", "r²SCAN+rVV10 search for saddles and their ends in our DFT code, with the learned potential PET-MAD choosing the steps (160 atoms): 11,553 s on 16 vCPUs (AMD EPYC).", "r²SCAN+rVV10 relaxation of a molecule in our DFT code, with the learned potential PET-MAD choosing the steps (2 atoms): 19 s on 8 vCPUs (Intel Xeon).", "r²SCAN+rVV10 single point of a molecule in our DFT code, with a search for lower electronic states (2 atoms): 23 s on 8 vCPUs (Intel Xeon).", "rev-vdW-DF2 single point of a molecule in our DFT code, with a search for lower electronic states (2 atoms): 15 s on 8 vCPUs (Intel Xeon).", "RPBE single point of a molecule in our DFT code, with a search for lower electronic states (2 atoms): 9 s on 8 vCPUs (Intel Xeon).", "HSE06-D3(BJ) single point of a molecule in our DFT code, with a search for lower electronic states (2 atoms): 16 s on 8 vCPUs (Intel Xeon).", "rev-vdW-DF2 single point in our DFT code, with a search for lower electronic states, 2 runs (158 to 160 atoms): 240 to 328 s each on 16 vCPUs (AMD EPYC 9755, Intel Xeon 6975P-C).", "RPBE single point in our DFT code, with a search for lower electronic states, 2 runs (158 to 160 atoms): 225 to 253 s each on 16 vCPUs (AMD EPYC 9755, Intel Xeon).", "HSE06-D3(BJ) single point in our DFT code, with a search for lower electronic states, 2 runs (158 to 160 atoms): 40 to 41 s each on one H100.", "r²SCAN+rVV10 force constants by finite differences in our DFT code, 2 runs (158 to 160 atoms): 3,868 to 9,565 s each on 16 vCPUs (Intel Xeon, Intel Xeon Platinum 8259CL).", "r²SCAN+rVV10 force constants by finite differences in our DFT code (2 atoms): 29 s on 8 vCPUs (Intel Xeon).", "single points of a molecule or a capped cluster in HSE06-D3(BJ), ωB97M-V, r²SCAN+rVV10, in a triple-zeta basis, in our DFT code (25 atoms): 67 s on 16 vCPUs (Intel Xeon).", "single points of a molecule or a capped cluster in HSE06-D3(BJ), ωB97M-V, r²SCAN+rVV10, in a triple-zeta basis, in our DFT code, 2 runs (2 to 23 atoms): 6 to 62 s each on 8 vCPUs (AMD EPYC 9755, Intel Xeon)."]}